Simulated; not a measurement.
{"formula": "ScOCl", "space_group": "Pmmn", "property": "point defect", "of": {"defect": "Zr on Sc's site"}, "method": {"name": "HSE06 supercell at one k-point, with the atoms held where r²SCAN+rVV10 left them after a search in PBEsol, and corrected for its size", "program": "VASP 6.6.1, with our DFT code for the band gap and the permittivities, and pydefect 0.10.1 for the correction"}, "notes": ["Charges from +1 to −3 were calculated, in a supercell of 48 atoms whose images lie 10.5 Å apart. There, at one mean-value k-point, away from Γ, VASP relaxed 20 defect structures with PBEsol, and then, with r²SCAN+rVV10, the best at each charge that the defect held. A relaxation stops, often at its first step in the second functional, once it is predicted to gain under 4 meV more in the first or 8 meV in the second, and that gain is counted. One that runs out of steps may have up to 50 meV left. The size correction (after Kumagai and Oba) uses a static permittivity of 4.5 to 12.5 by axis.", "VASP then ran HSE06 on five of the defect's structures and on the perfect cell, with the atoms held. Those are the states that were stable in r²SCAN or might become so, with any other spin that lay lowest in PBEsol but that neither of the two could hold, and the hybrid hasn't tested any other charge. The valence-band top is the perfect cell's highest level, moved by r²SCAN's step from its k-point to the true top, and the gap of 6.0 eV is HSE06's by our DFT code.", "Where Zr has a partly filled d or f shell, its levels are less sure, since its structures and spins come from semilocal functionals, and a hybrid too can misplace such a shell.", "Each charge's spin was chosen at a k-point that splits degenerate levels, and in PBEsol unless another came close there, so a higher one may be the true one. Only the nearest neighbours are listed, so longer bonds may be left out.", "The remaining notes are on the crystal's structure and ground state.", "The gap in r²SCAN+rVV10 is typically 20 to 30% too narrow, by our tests."], "caution": "Some of these results are doubtful; see the notes after them.", "values": {"host_band_gap_eV": 6.0, "stable_charges": [1, 0, -1], "transition_levels": [{"charges": "+1/0", "above_valence_band_eV": 4.93, "below_conduction_band_eV": 1.07}, {"charges": "0/-1", "above_valence_band_eV": 5.61, "below_conduction_band_eV": 0.39}]}, "structure": {"origin_choice": 2, "cell": {"a": 3.46, "b": 3.941, "c": 8.097}, "sites": [["Sc", "2a", 0.25, 0.25, 0.1162], ["O", "2b", 0.25, 0.75, 0.0384], ["Cl", "2b", 0.25, 0.75, 0.6606]], "relaxed_in": "r²SCAN+rVV10", "starting_structure": "a calculated one from the Materials Cloud three-dimensional crystals database, as copied in the data set Massive Atomic Diversity"}, "ground_state": {"method": "r²SCAN+rVV10", "program": "our DFT code", "energy_above_hull_meV_per_atom": 18, "magnetic_order": "none"}, "notes_on_the_results": {"notes": ["As the Fermi level rises through the gap, the defect's charge goes from +1 to 0, then −1. (+1/0) lies 4.93 eV above the valence-band top and 1.07 eV below the conduction-band bottom. (0/−1) lies 5.61 eV above the valence-band top and 0.39 eV below the conduction-band bottom.", "Counting from the valence-band top, the study from r²SCAN+rVV10's energies, in the same gap, has (+1/0) at 4.81 eV; (0/−1) at 5.37 eV; (−1/−2) at 5.79 eV.", "At a charge of +1, it has 4 O at 2.05 to 2.12 Å and 2 Cl at 2.50 Å, where Sc had 4 O at 2.07 to 2.14 Å and 2 Cl at 2.50 Å. At a charge of 0, with one unpaired electron and 81% of the atoms' spin on one Zr, it has 4 O at 2.08 to 2.26 Å and 2 Cl at 2.55 Å, where Sc had 4 O at 2.07 to 2.14 Å and 2 Cl at 2.50 Å. At a charge of −1, with two unpaired electrons and 59% of the atoms' spin on one Zr, it has 4 O at 2.13 to 2.38 Å and 2 Cl at 2.53 to 2.62 Å, where Sc had 4 O at 2.07 to 2.14 Å and 2 Cl at 2.50 Å.", "In the study in r²SCAN, the last electron at a charge of −1 is bound hardly more deeply, if at all, than one that traps itself in the perfect crystal, which gains 0.48 eV with its self-interaction avoided. So it may belong or pass to the host, and that charge may not be stable. HSE06 often makes so wide a gap too narrow, by a few tenths of an eV or, in the widest, by over 2 eV, so levels may lie further from one edge or both than is given, and one just inside the true gap may be missed.", "The remaining notes are on the crystal's structure and ground state.", "The crystal lies 18 meV per atom above another structure of this formula, one built by analogy with a form of YOCl, in space group R-3m."], "on_the_method": {"known_error": "Twenty donors' levels were 0.13 eV from measured ones on average, but the eight deeper than 0.1 eV were 0.3 off and the worst 1.2."}}, "run_times": {"this_property": ["Our DFT code, r²SCAN single point, 2 runs (6 atoms): 5 s (80 k-points) and 8 s (336 k-points) on 4 vCPUs (AMD EPYC).", "Our DFT code, r²SCAN single point with band energies, 2 runs (6 atoms, 80 k-points): 5 s (bands at 4 k-points) and 9 s (bands at 127 k-points) on 4 vCPUs (AMD EPYC).", "Our DFT code, HSE06 single point with band energies (6 atoms, 64 k-points, bands at 3 k-points): 24 s on 16 vCPUs (Intel Xeon).", "Our DFT code, r²SCAN single point with band energies (6 atoms, 216 k-points, bands at 4 k-points): 6 s on 4 vCPUs (Intel Xeon).", "Our DFT code, r²SCAN DFPT Γ-point phonons, permittivity and Born charges with their ground state (6 atoms, 80 k-points, further k-points of its own for the field's response): 29 s on 4 vCPUs (Intel Xeon).", "pydefect, finite-size charge corrections, 25 runs: 1 to 3 s each on 4 vCPUs, summing to 50 s.", "Its runs, timed or not, include those on the perfect crystal, and the semilocal search for the defect's structures."]}}